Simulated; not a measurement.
{"formula": "Y3In3UTe8", "space_group": "R-3m", "property": "Bader charges", "method": {"name": "r²SCAN+rVV10, with Bader's analysis of the density", "program": "our DFT code", "known_error": "In our tests on over 100 crystals, our DFT code's and VASP's mean charges of an element differed by 0.01 e in the median, and by about 0.3 e at most, in perchlorates, where our DFT code's match a calculation with all the electrons."}, "notes": ["Sites are numbered by element in the order of the structure's list, and are given only where an element's atoms differ by 0.05 e or more.", "A Bader charge is not an oxidation state: in a salt it's usually smaller, and in an alloy it also counts how the atoms share the space.", "Our own script averages the atoms' charges, and gives any maximum of the density on a bond between two like atoms of a non-metal or metalloid to those atoms.", "The values leave out spin–orbit coupling.", "The remaining notes are on the crystal's structure and ground state.", "A partly filled 5f shell has several states in r²SCAN, and a calculation can end in one that is up to 0.1 eV per atom above the lowest, with another gap and another ranking of the magnetic orders.", "The ground state's moments on uranium are the spins alone, without the orbital moments that spin–orbit coupling brings. The real moments on uranium, and their order, may be quite different, or they may vanish.", "Spin–orbit coupling, which is left out, splits the 5f bands of uranium, and may change the band gap markedly.", "r²SCAN+rVV10 can choose the wrong magnetic order, or give one to a crystal that really has none."], "caution": "Some of these results are doubtful; see the notes after them.", "structure": {"cell": {"a": 8.732, "c": 23.89}, "sites": [["Y", "9d", 0.5, 0, 0.5], ["In", "9e", 0.5, 0, 0], ["U", "3b", 0, 0, 0.5], ["Te", "6c", 0, 0, 0.241], ["Te", "18h", 0.167, 0.833, 0.5745]], "relaxed_in": "r²SCAN+rVV10", "starting_structure": "a calculated one from the Alexandria database"}, "values": {"mean_charges_e": null}, "ground_state": {"method": "r²SCAN+rVV10", "program": "our DFT code", "energy_above_hull_meV_per_atom": 48, "magnetic_order": "antiferromagnetic"}, "notes_on_the_results": {"notes": ["A run for this analysis departs from the ground state's: a moment differs by 0.17 μB. So one of the two isn't converged, or they are in different states. For that reason its figures, which follow, don't count as the crystal's values.", "Bader charges, in e, as each element's mean: Y +1.83, In +0.58, U +1.76 and Te −1.12.", "Where an element's atoms differ, their charges by site are: Te1 −1.18 and Te2 −1.10.", "The atoms' regions have mean volumes, in Å³, of: Y 16.6, In 29.4, U 22.9 and Te 45.0.", "The remaining notes are on the crystal's structure and ground state.", "A distortion to a lower symmetry strains the crystal by up to 0.3%, which is averaged out in the structure that is given.", "In r²SCAN+rVV10, a gap as narrow as this crystal's is often half the real one, or less."]}, "run_times": {"this_property": ["Our DFT code, r²SCAN+rVV10 single point with Bader charges, with its SCF unconverged (30 atoms, 98 k-points, spin-polarised): 44 min on 16 vCPUs (Intel Xeon).", "Our DFT code, r²SCAN+rVV10 single point with Bader charges (30 atoms, 98 k-points, spin-polarised): 36 min on 32 vCPUs (Intel Xeon).", "Together these used 31 vCPU-hours."]}}